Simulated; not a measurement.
{"formula": "K2PrI5", "space_group": "Pnma", "property": "electric field gradients and quadrupole couplings", "method": {"name": "r²SCAN+rVV10", "program": "our DFT code", "known_error": "In our tests on 74 crystals, 83 quadrupole couplings of various elements lay typically 10% from the measured ones, and within 25% four times in five, though small ones can be far off."}, "notes": ["The gradients are for atoms at rest. Vzz is the tensor's principal value of largest size. A coupling is the size of eQVzz/h, for the isotope's tabulated quadrupole moment Q (Stone, IAEA, INDC(NDS)-0833, 2021). A site's number counts its element's sites in the structure's order.", "Spin–orbit coupling is left out, which can move the gradients at and beside I. In our tests it moved some heavy elements' by next to nothing, and Bi's in Bi₂Se₃ by over half.", "Any hyperfine field from the 4f moments of Pr is left out.", "The remaining notes are on the crystal's structure and ground state.", "Pr is calculated as trivalent, with its 4f electrons held in the core, so their moment and levels are left out. Its PAW file is pslibrary's, regenerated with an added f projector that was set by agreement with VASP.", "The gap in r²SCAN+rVV10 is usually too narrow, but the 4f levels that are left out, above all Pr's and Tb's, can really lie inside a wide gap, and make the real one narrower still.", "With spin–orbit coupling a gap in r²SCAN+rVV10 is usually too narrow, so it needn't be nearer the real one than the gap without.", "The ground state's values with spin–orbit coupling are our DFT code's without it, plus the changes that VASP finds in r²SCAN, since our DFT code can't add it with our PAW files that hold 4f electrons in the core."], "caution": "Some of these results are doubtful; see the notes after them.", "values": {"sites": {"K": {"Vzz_1e21_V_per_m2": 0.57, "asymmetry": 0.99, "isotope": "39K", "quadrupole_coupling_size_MHz": 0.834, "highest_NQR_line_MHz": 0.48}, "Pr": {"Vzz_1e21_V_per_m2": null}, "I1": {"Vzz_1e21_V_per_m2": 14.4, "asymmetry": 0.04, "Vzz_axis": "along c (towards a neighbouring Pr)", "isotope": "127I", "quadrupole_coupling_size_MHz": 240, "highest_NQR_line_MHz": 71.8}, "I2": {"Vzz_1e21_V_per_m2": 11.8, "asymmetry": 0.01, "Vzz_axis": "towards a neighbouring Pr", "isotope": "127I", "quadrupole_coupling_size_MHz": 196, "highest_NQR_line_MHz": 58.7}, "I3": {"Vzz_1e21_V_per_m2": 12.0, "asymmetry": 0.9, "Vzz_axis": "towards a neighbouring Pr", "isotope": "127I", "quadrupole_coupling_size_MHz": 199, "highest_NQR_line_MHz": 53.5}, "I4": {"Vzz_1e21_V_per_m2": -13.2, "asymmetry": 0.79, "Vzz_axis": "at 85° to its shortest bond (to Pr)", "isotope": "127I", "quadrupole_coupling_size_MHz": 220, "highest_NQR_line_MHz": 60.3}}}, "structure": {"cell": {"a": 14.179, "b": 9.82, "c": 9.051}, "sites": [["K", "8d", 0.1727, 0.0048, 0.0622], ["Pr", "4c", 0.0067, 0.25, 0.5834], ["I", "4c", 0.0048, 0.25, 0.941], ["I", "4c", 0.1863, 0.25, 0.3701], ["I", "4c", 0.2876, 0.25, 0.8373], ["I", "8d", 0.0776, 0.5471, 0.6736]], "relaxed_in": "r²SCAN+rVV10", "starting_structure": "a calculated one from the Materials Project"}, "ground_state": {"method": "r²SCAN+rVV10", "program": "our DFT code", "energy_above_hull_meV_per_atom": 0, "magnetic_order_without_4f_moments": "none"}, "notes_on_the_results": {"notes": ["In 10²¹ V/m², Vzz comes out as +4.49 (asymmetry 0.66) at Pr. That isn't given as a value, since the 4f electrons are frozen as a round shell, which leaves out their own gradient.", "By Löwdin's projections, I1's p orbital along the axis of Vzz holds 1.76 electrons, and the two across it 1.90 each on average; I3's p orbital along the axis of Vzz holds 1.77 electrons, and the two across it 1.89 each on average; I4's p orbital along the axis of Vzz holds 1.88 electrons, and the two across it 1.76 each on average. These counts move charge from anions to cations, so they compare only between sites with like neighbours, and to about 0.03 electron. In our tests an imbalance of under 0.2 electron followed the gradient poorly.", "Where the asymmetry is near 1, Vzz's sign and axis say little.", "The remaining notes are on the crystal's structure and ground state.", "The ground state's band edges weren't searched for again with spin–orbit coupling, so its gap with that may be too wide."]}, "run_times": {"this_property": ["Our DFT code, r²SCAN+rVV10 single point with electric field gradients (32 atoms, 36 k-points): 43 s on 16 vCPUs (AMD EPYC).", "Our DFT code, r²SCAN+rVV10 single point (32 atoms, 36 k-points): 59 s on 16 vCPUs (AMD EPYC).", "Together these used 27 vCPU-minutes."]}}